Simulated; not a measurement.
{"formula": "Co2Pd2O7", "space_group": "Fd-3m", "property": "magnetocrystalline anisotropy and orbital moments", "method": {"name": "r²SCAN with spin–orbit coupling, by second variation with a local stand-in for r²SCAN's exchange–correlation kernel in the spins' response", "program": "dft", "known_error": "On 20 ferromagnetic metals in our tests, given their measured structures and orders, it had the measured easy direction for 15 and the anisotropy constant within a factor of two for 10, but another order can reverse its sign."}, "notes": ["The finest k-mesh has 216 points, with 127 empty bands and a smearing of 0.1 eV.", "By its cubic symmetry the crystal has no anisotropy of second order.", "An element's sites are numbered as they come in the structure.", "The remaining notes are on the crystal's structure and ground state.", "r²SCAN+U can choose the wrong magnetic order, or give one to a crystal that really has none."], "caution": "The crystal's structure or ground state is in some doubt; see the notes after the results.", "structure": {"origin_choice": 2, "cell": {"a": 9.625}, "sites": [["Co", "16c", 0, 0, 0], ["Pd", "16d", 0.5, 0.5, 0.5], ["O", "8a", 0.125, 0.125, 0.125], ["O", "48f", 0.3997, 0.125, 0.125]], "relaxed_in": "r²SCAN+U (U = 2.3 eV on Co)", "starting_structure": "a calculated one from the Alexandria database"}, "values": {"anisotropy_constant_MJ_per_m3": null}, "ground_state": {"method": "r²SCAN+U", "program": "dft", "energy_above_hull_meV_per_atom": 136, "magnetic_order": "ferromagnetic"}, "notes_on_the_results": {"notes": ["None of the figures below is given as a value, since it is an oxide or a halide that comes out as a metal, which is often false and then spoils the anisotropy.", "Spin–orbit coupling is added to the collinear state by second variation. In r²SCAN the spin moments within atomic spheres are Co 2.11, O1 −0.29 μB. This calculation leaves out the U, so its moments and gap differ from the ground state's. The net spin moment gives μ₀M = 0.42 T.", "Orbital moments within atomic spheres, in second variation, with the spins along a, and positive where parallel to the atom's spin: Co 0.068; O2 0.002 μB.", "The remaining notes are on the crystal's structure and ground state.", "The Co ions lie on a symmetry axis and, by a rough count from the net moment, may have their d level partly filled, and no run started from a Jahn–Teller distortion that alternates from ion to ion. So r²SCAN+U could have missed a gap that needs such a distortion, or an order of the orbitals or charges.", "The crystal comes out as a metal with its U, which suits insulators: a U favours moments, and an order of charges or orbitals that would open a gap can be missed."]}, "run_times": {"this_property": ["r²SCAN single point with force-theorem magnetic anisotropy (22 atoms, 6×6×6 k-mesh, spin-polarised): 43 s on 16 vCPUs (Intel Xeon)."]}}